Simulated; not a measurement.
{"property": "binding energies and charge levels of a defect pair", "host": "bixbyite In₂O₃", "formula": "In2O3", "space_group": "Ia-3", "defect": "C on a site of O next to an interstitial H", "symbol": "C_O–H_i", "method": "The defects' values and the gaps are calculated by DFT, and not measured. The main ones are the hybrid HSE06's, with PBE0's and r²SCAN's beside them where those were obtained. The program is the DFT code, a plane-wave PAW code, at 420 eV, with one mean-value k-point in each supercell. In every functional the cell is held at r²SCAN's lattice, and the host's sites and the distances between them are r²SCAN's. At each charge r²SCAN relaxed many starts in the small cell (sites, bonds made or broken, spins and random moves), and the best of those in the main cell. HSE06 then relaxed the best few at the charges that might be stable, with further starts where a carrier might settle on one atom. PBE0, whose gap is wider, relaxed HSE06's lowest states again. Charged cells have Kumagai and Oba's correction (Phys. Rev. B 89, 195205), by our own code, with the static permittivity. Band edges are the perfect crystal's in the same functional, a hybrid's from a coarse mesh plus r²SCAN's change to a fine one, and they aren't shifted to the measured gap. As a check of the size, r²SCAN's lowest structures were relaxed again in the large cell. There is no spin–orbit coupling, dispersion term or vibrational energy. Each run's spin is collinear and fixed. Open shells with no net spin were tried only on dangling bonds in a covalent crystal, or where some moments had turned over by themselves. Holes on separate anions were mostly tried only with parallel spins, so their net spin is undecided.", "known_error": "Against 60 measured levels of pairs, most of them in Si and none a deep one in an oxide, this method's HSE06 missed by 0.09 eV on average and by at most 0.42, so close levels or spins may be in the wrong order, and 14 of the 60 came out metastable or at or beyond a band's edge. Against 18 measured binding energies HSE06 missed by 0.21 eV on average and by at most 0.74, nearly always binding too strongly. Other functionals' values weren't checked against measurements. Levels in wide-gap oxides and nitrides are probably less sure, since they move with the share of exact exchange. The large cell moved about 95% of r²SCAN's levels and bindings by 0.09 eV or less, though it tends to move a layered host's further. Searching 61 defects again, with three times the random moves, found a lower state in HSE06 for 5 of them, by 0.2 to 0.5 eV, and at 7 of 183 stable charges.", "definitions": "The two parts are nearest neighbours of their kinds of site, and an interstitial lies beside its partner or on an atom beside it. A binding energy is the separate parts' energy less the pair's, so it's positive where they attract. At a fixed charge the parts share it in the cheapest way that their counted states allow, which may leave a hole (h⁺) or an electron (e⁻) to the crystal. At a given Fermi level each has its own stable charge, and electrons come and go at that level. A neutral defect is the lowest of its neutral state and its charged ones with their carriers given to the crystal, at the band's edge or self-trapped. Each charge has the lowest sites, shape and spin that were found for it, so a level may join states on unlike sites. Levels are thermodynamic. Stable charges, structures and unlabelled values are HSE06's. A level at or just beyond an edge is of a localised state, and may lie inside the real gap, above all where HSE06's is too narrow. Another functional's values are for the same charges, from its own valence band, and may lie outside its own gap. They're left out where no such state was obtained in it, or its lowest isn't counted. A state isn't counted if a carrier has over 30% of its weight spread on the far half of the atoms, so shallow, hydrogen-like levels are missing, and such a donor or acceptor shows as charged across the gap. Nor is one in which the host breaks down at an extreme charge, by joining its anions with more holes than the parts bring or by further atoms leaving their sites, though most that have a milder charge's shape do count, as do most pairs with v_O at +2. Such states weren't searched in full. A state's energy is its cell's less the perfect cell's, with its electrons exchanged at the valence band's top and no reservoir for its atoms. Its nearest atoms are in Å from its middle. An atom's moment is the spin in its share of the cell, which can be a neighbour's dangling bond's. A small v is a vacancy.", "notes_with_values_in_HSE06_unless_they_name_another_method": ["Some of these results are doubtful; see the notes after them."], "band_gap_eV": {"HSE06": 2.6, "PBE0": 3.3, "r2SCAN": 1.66}, "binding_energies": {"at_fixed_charge": [{"reaction": "C_O(+6) + H_i(+1) → C_O–H_i(+7)", "binding_eV": {"HSE06": -1.51, "PBE0": -1.51, "r2SCAN": -1.52, "r2SCAN_in_the_large_cell": -1.49}}, {"reaction": "C_O(+4) + H_i(+1) → C_O–H_i(+5)", "binding_eV": {"HSE06": -1.1, "PBE0": -1.1, "r2SCAN": -1.07, "r2SCAN_in_the_large_cell": -1.07}}, {"reaction": "C_O(+2) + H_i(+1) → C_O–H_i(+3)", "binding_eV": {"HSE06": 0.03, "PBE0": 0.04, "r2SCAN": 0.04}}, {"reaction": "C_O(+2) + H_i(+1) + 2 e⁻ → C_O–H_i(+1)", "binding_eV": {"HSE06": 0.75}}, {"reaction": "C_O(+2) + H_i(+1) + 4 e⁻ → C_O–H_i(-1)", "binding_eV": {"HSE06": 1.03}}], "by_fermi_level_in_HSE06": [{"fermi_level": "the host's own trapped hole's", "reaction": "C_O(+6) + H_i(+1) → C_O–H_i(+7)", "binding_eV": {"HSE06": -1.51}}, {"fermi_level": "mid-gap", "reaction": "C_O(+6) + H_i(+1) + 2 e⁻ → C_O–H_i(+5)", "binding_eV": {"HSE06": -1.19}}, {"fermi_level": "the conduction band's bottom", "reaction": "C_O(+2) + H_i(+1) + 4 e⁻ → C_O–H_i(-1)", "binding_eV": {"HSE06": 1.03}}], "between_neutral_defects_in_HSE06": {"binding_eV": {"HSE06": 0.75}, "with_their_carriers_in_the_crystal": ["C_O–H_i(+1)", "C_O(+2)", "H_i(+1)"]}}, "stable_charges_in_HSE06": [7, 5, 3, 1, -1], "charge_transition_levels": [{"transition": "(+7/+5)", "above_valence_band_eV": {"HSE06": 1.14, "PBE0": 1.52, "r2SCAN": 0.16, "r2SCAN_in_the_large_cell": 0.2}, "below_conduction_band_in_HSE06_eV": 1.46}, {"transition": "(+5/+3)", "above_valence_band_eV": {"HSE06": 1.67, "PBE0": 2.06, "r2SCAN": 0.9, "r2SCAN_in_the_large_cell": 0.91}, "below_conduction_band_in_HSE06_eV": 0.93}, {"transition": "(+3/+1)", "above_valence_band_eV": {"HSE06": 2.24, "PBE0": 2.63, "r2SCAN": 1.39, "r2SCAN_in_the_large_cell": 1.45}, "below_conduction_band_in_HSE06_eV": 0.36}, {"transition": "(+1/-1)", "above_valence_band_eV": {"HSE06": 2.46, "PBE0": 2.85, "r2SCAN": 1.66, "r2SCAN_in_the_large_cell": 1.67}, "below_conduction_band_in_HSE06_eV": 0.14}], "levels_of_metastable_charges_between": [{"transition": "(+7/+6)", "above_valence_band_eV": {"HSE06": 1.14, "PBE0": 1.53, "r2SCAN": 0.3, "r2SCAN_in_the_large_cell": 0.33}, "below_conduction_band_in_HSE06_eV": 1.46}, {"transition": "(+6/+5)", "above_valence_band_eV": {"HSE06": 1.14, "PBE0": 1.51, "r2SCAN": 0.02, "r2SCAN_in_the_large_cell": 0.08}, "below_conduction_band_in_HSE06_eV": 1.46}, {"transition": "(+5/+4)", "above_valence_band_eV": {"HSE06": 2.0, "r2SCAN": 1.19}, "below_conduction_band_in_HSE06_eV": 0.61}, {"transition": "(+4/+3)", "above_valence_band_eV": {"HSE06": 1.35, "r2SCAN": 0.61}, "below_conduction_band_in_HSE06_eV": 1.25}, {"transition": "(+3/+2)", "above_valence_band_eV": {"HSE06": 2.37, "r2SCAN": 1.34}, "below_conduction_band_in_HSE06_eV": 0.23}, {"transition": "(+2/+1)", "above_valence_band_eV": {"HSE06": 2.12, "r2SCAN": 1.45}, "below_conduction_band_in_HSE06_eV": 0.49}, {"transition": "(0/-1)", "above_valence_band_eV": {"HSE06": 2.22, "r2SCAN": 1.62}, "below_conduction_band_in_HSE06_eV": 0.38}], "parts_alone": {"C_O": {"stable_charges_in_HSE06": [6, 4, 2], "charge_transition_levels": [{"transition": "(+6/+4)", "above_valence_band_eV": {"HSE06": 1.34, "PBE0": 1.72, "r2SCAN": 0.39, "r2SCAN_in_the_large_cell": 0.41}, "below_conduction_band_in_HSE06_eV": 1.26}, {"transition": "(+4/+2)", "above_valence_band_eV": {"HSE06": 2.24, "PBE0": 2.63, "r2SCAN": 1.45}, "below_conduction_band_in_HSE06_eV": 0.36}], "levels_of_metastable_charges_between": [{"transition": "(+6/+5)", "above_valence_band_eV": {"HSE06": 1.45, "PBE0": 1.84, "r2SCAN": 0.59, "r2SCAN_in_the_large_cell": 0.53}, "below_conduction_band_in_HSE06_eV": 1.16}, {"transition": "(+5/+4)", "above_valence_band_eV": {"HSE06": 1.24, "PBE0": 1.6, "r2SCAN": 0.19, "r2SCAN_in_the_large_cell": 0.3}, "below_conduction_band_in_HSE06_eV": 1.36}, {"transition": "(+3/+2)", "above_valence_band_eV": {"HSE06": 1.51, "r2SCAN": 0.74}, "below_conduction_band_in_HSE06_eV": 1.1}], "levels_at_or_just_beyond_an_edge_in_HSE06": [{"transition": "(+2/-1)", "above_valence_band_eV": {"HSE06": 2.73, "PBE0": 3.11, "r2SCAN": 1.87}, "below_conduction_band_in_HSE06_eV": -0.13, "below_conduction_band_in_PBE0_eV": 0.19}]}, "H_i": {"stable_charges_in_HSE06": [1], "charge_transition_levels": []}}, "states": [{"method": "HSE06", "charge": 7, "stable_for_fermi_levels_eV": [0.0, 1.14], "net_spin_μB": 0, "structure": "One C lies between the sites, with 4 O at 1.37 to 1.41 Å. One H lies between the sites, with 1 O at 0.99 Å. A 4-fold site of O is empty, 2.52 Å from the C and 2.58 Å from the H. Those two atoms are 4.17 Å apart. Of the host's other atoms, these have drawn apart: In–O from 2.21 to 3.27 Å, In–O from 2.23 to 3.01 Å and O–In from 2.21 to 3.33 Å.", "energy_eV": {"HSE06": 291.77}, "of_which_Kumagai_Oba_correction_eV": 6.729, "nearest_atoms": ["C 0.70 -1.28 -1.55", "H 0.27 1.34 1.66", "O -0.38 2.01 2.00", "O 1.44 -0.50 -0.70", "O 1.53 -2.00 -2.39", "O -0.10 -2.14 -0.79", "O -0.14 -0.43 -2.30", "O 1.37 0.15 2.09", "In 0.48 1.10 3.91", "In -2.29 1.62 0.86", "In 0.55 -1.49 1.17", "In 0.52 1.43 -1.43", "In 0.49 3.77 0.84", "O 1.88 2.32 -0.11", "O -0.98 2.51 -0.56", "In -2.01 -1.69 -1.98", "O -3.03 -0.10 1.67", "O -0.89 -2.85 -3.29", "In 3.54 -1.39 -1.70", "In 0.41 -1.48 -4.41", "In 0.41 -4.12 -2.08", "In 3.08 0.89 0.93"], "next_state_found": {"method": "HSE06", "higher_by_eV": {"HSE06": 0.49}, "net_spin_μB": 0, "structure": "One C lies between the sites, with 3 O at 1.27 to 1.29 Å. One H lies between the sites, with 1 O at 0.98 Å. A 4-fold site of O is empty, 2.76 Å from the C and 2.59 Å from the H. Those two atoms are 4.20 Å apart. Of the host's other atoms, these have drawn apart: In–O from 2.21 to 3.30 Å and In–O from 2.23 to 3.02 Å."}}, {"method": "HSE06", "charge": 6, "stable_for_fermi_levels_eV": null, "net_spin_μB": 1, "structure": "One C lies between the sites, with 4 O at 1.37 to 1.41 Å. One H lies between the sites, with 1 O at 0.98 Å. A 4-fold site of O is empty, 2.61 Å from the C and 2.59 Å from the H. Those two atoms are 4.24 Å apart. Of the host's other atoms, these have drawn apart: In–O from 2.21 to 3.32 Å, In–O from 2.23 to 2.91 Å and O–In from 2.21 to 3.35 Å. Its largest moments, in μB, are 0.12 on In and 0.10 on In.", "energy_eV": {"HSE06": 292.915}, "of_which_Kumagai_Oba_correction_eV": 5.005}, {"method": "HSE06", "charge": 5, "stable_for_fermi_levels_eV": [1.14, 1.67], "net_spin_μB": 0, "structure": "One O lies between the sites, with 1 C at 1.26 Å, 2 O at 2.15 to 2.69 Å and 2 In at 2.20 to 2.38 Å. One H lies between the sites, with 1 O at 0.99 Å. One C lies between the sites, with 2 O at 1.26 to 1.28 Å and 1 In at 2.19 Å. A 4-fold site of O is empty, 2.23 Å from the O, 3.15 Å from the H and 1.78 Å from the C. A 4-fold site of O is empty, 1.32 Å from the O, 4.74 Å from the H and 2.55 Å from the C. The two empty sites are 3.30 Å apart.", "energy_eV": {"HSE06": 294.053}, "of_which_Kumagai_Oba_correction_eV": 3.516, "nearest_atoms": ["O -0.29 -1.19 0.11", "H 1.45 2.90 0.44", "C -1.08 -0.84 -0.81", "O 2.12 3.29 1.06", "O -2.17 -1.51 -0.86", "O 0.19 3.26 -0.64", "In -1.21 -0.32 -2.93", "In 1.56 -0.04 0.40", "In 1.28 5.17 0.28", "In -1.35 -0.35 2.57", "In -1.33 2.24 0.43", "In -1.43 -3.24 0.47", "In 1.05 2.26 -2.34", "O 2.37 1.16 -1.11", "In 1.09 -3.12 3.05", "O -0.18 -1.55 3.80", "O 0.13 1.01 1.61", "In 3.92 2.12 0.30", "In 1.62 2.07 2.94", "O -0.22 -4.29 1.75", "O 0.27 0.87 -3.75", "O -2.57 -1.94 1.74", "O 2.44 -1.61 -0.59", "O 2.95 0.78 1.72", "O 0.02 -3.90 -1.05"], "next_state_found": {"method": "HSE06", "higher_by_eV": {"HSE06": 0.03}, "net_spin_μB": 0, "structure": "One C lies between the sites, with 4 O at 1.37 to 1.42 Å. One H lies between the sites, with 1 O at 0.98 Å. A 4-fold site of O is empty, 2.69 Å from the C and 2.64 Å from the H. Those two atoms are 4.34 Å apart. Of the host's other atoms, these have drawn apart: In–O from 2.21 to 3.37 Å and O–In from 2.21 to 3.38 Å."}}, {"method": "HSE06", "charge": 4, "stable_for_fermi_levels_eV": null, "net_spin_μB": 1, "structure": "One O lies between the sites, with 1 C at 1.36 Å, 3 In at 2.13 to 2.72 Å and 2 O at 2.21 to 2.65 Å. One H lies between the sites, with 1 O at 0.99 Å. One C lies between the sites, with 2 O at 1.36 to 1.37 Å and 2 In at 2.22 to 2.60 Å. A 4-fold site of O is empty, 2.21 Å from the O, 3.13 Å from the H and 1.44 Å from the C. A 4-fold site of O is empty, 1.28 Å from the O, 4.71 Å from the H and 2.60 Å from the C. The two empty sites are 3.30 Å apart. Its largest moments, in μB, are 0.48 on C, 0.13 on O and 0.12 on O.", "energy_eV": {"HSE06": 296.051}, "of_which_Kumagai_Oba_correction_eV": 2.209}, {"method": "HSE06", "charge": 3, "stable_for_fermi_levels_eV": [1.67, 2.24], "net_spin_μB": 0, "structure": "One O lies between the sites, with 1 C at 1.41 Å, 1 H at 2.03 Å, 3 In at 2.13 to 2.72 Å and 2 O at 2.27 to 2.73 Å. One C lies between the sites, with 1 H at 1.09 Å, 2 O at 1.41 Å and 1 In at 2.13 Å. One H lies between the sites, with 1 C at 1.09 Å, 3 O at 2.00 to 2.10 Å and 1 In at 2.17 Å. A 4-fold site of O is empty, 2.25 Å from the O, 1.65 Å from the C and 1.54 Å from the H. A 4-fold site of O is empty, 1.28 Å from the O, 2.65 Å from the C and 3.05 Å from the H. The two empty sites are 3.30 Å apart.", "energy_eV": {"HSE06": 297.401}, "of_which_Kumagai_Oba_correction_eV": 1.344, "nearest_atoms": ["O -0.30 0.32 -0.72", "C 0.61 -0.58 -0.13", "H 0.17 -0.93 0.80", "O 0.69 -1.70 -0.97", "O -1.49 -2.09 1.34", "In 2.74 -0.49 0.08", "In -0.50 2.12 0.41", "In -0.63 -0.66 2.80", "In -0.52 -0.74 -2.64", "In -2.67 -0.71 0.13", "In 2.19 1.67 2.73", "In -3.16 1.71 -2.63", "O -3.93 0.46 -1.07", "O 1.00 2.97 1.61", "O -1.75 0.74 1.56", "O 0.54 0.80 3.80", "In -0.57 -3.30 -0.22", "O -1.84 0.40 -3.78", "O 3.65 0.92 1.33", "O -1.93 -1.94 -1.48", "O 0.47 3.08 -1.14", "O 0.94 -1.93 3.54", "O 0.96 0.69 -3.45"], "next_state_found": {"method": "HSE06", "higher_by_eV": {"HSE06": 0.18}, "net_spin_μB": 0, "structure": "One C lies between the sites, with 1 H at 1.07 Å, 2 O at 1.39 to 1.41 Å and 1 In at 2.20 Å. One H lies between the sites, with 1 C at 1.07 Å, 5 O at 1.97 to 2.31 Å and 1 In at 2.13 Å. A 4-fold site of O is empty, 2.15 Å from the C and 2.13 Å from the H. Those two atoms are 1.07 Å apart. Of the host's other atoms, these have drawn apart: In–O from 2.18 to 2.99 Å and In–O from 2.23 to 2.96 Å."}}, {"method": "HSE06", "charge": 2, "stable_for_fermi_levels_eV": null, "net_spin_μB": 1, "structure": "One H lies between the sites, with 1 C at 1.12 Å, 1 O at 1.99 Å and 1 In at 2.14 Å. One C lies between the sites, with 1 H at 1.12 Å, 1 O at 1.36 Å and 2 In at 2.21 to 2.38 Å. A 4-fold site of O is empty, 1.27 Å from the H and 1.05 Å from the C. Those two atoms are 1.12 Å apart. Of the host's other atoms, these have drawn apart: In–O from 2.23 to 3.03 Å. Its largest moments, in μB, are 0.44 on C and 0.26 on O.", "energy_eV": {"HSE06": 299.772}, "of_which_Kumagai_Oba_correction_eV": 0.599}, {"method": "HSE06", "charge": 1, "stable_for_fermi_levels_eV": [2.24, 2.46], "net_spin_μB": 0, "structure": "One H lies between the sites, with 1 C at 1.11 Å, 1 O at 2.05 Å and 2 In at 2.07 to 2.41 Å. One C lies between the sites, with 1 H at 1.11 Å, 1 O at 1.47 Å and 2 In at 2.09 to 2.31 Å. A 4-fold site of O is empty, 1.29 Å from the H and 1.11 Å from the C. Those two atoms are 1.11 Å apart.", "energy_eV": {"HSE06": 301.888}, "of_which_Kumagai_Oba_correction_eV": 0.154, "nearest_atoms": ["H 0.58 -0.05 -0.41", "C 0.10 -0.05 0.59", "O 1.20 -0.32 1.52", "In -1.90 -1.18 0.86", "In 0.18 -1.46 -1.87", "In 0.33 2.02 0.79", "In -2.19 1.39 -1.47", "O 1.68 -2.34 -0.68", "O -1.08 0.14 -2.75", "O -3.29 -0.23 -0.61", "O 1.64 -0.31 -2.88", "O -1.07 -2.69 -0.59", "O -0.86 2.93 -0.72", "O 2.01 2.52 -0.56", "In 2.99 -1.35 0.77", "O -0.73 -2.38 2.29"], "next_state_found": {"method": "HSE06", "higher_by_eV": {"HSE06": 0.12}, "net_spin_μB": 0, "structure": "One C lies between the sites, with 1 H at 1.11 Å, 1 O at 1.48 Å and 2 In at 2.10 to 2.34 Å. One H lies between the sites, with 1 C at 1.11 Å, 1 O at 2.05 Å and 2 In at 2.07 to 2.33 Å. A 4-fold site of O is empty, 1.04 Å from the C and 1.29 Å from the H. Those two atoms are 1.11 Å apart. Of the host's other atoms, these have drawn apart: In–O from 2.23 to 2.93 Å."}}, {"method": "HSE06", "charge": 0, "stable_for_fermi_levels_eV": null, "net_spin_μB": 1, "structure": "One H lies between the sites, with 1 C at 1.10 Å, 2 O at 2.19 to 2.28 Å and 2 In at 2.21 to 2.41 Å. One C lies on a 4-fold site of O, with 1 H at 1.10 Å and 4 In at 2.16 to 2.48 Å. Those two atoms are 1.10 Å apart. Its largest moments, in μB, are 0.64 on C.", "energy_eV": {"HSE06": 304.59}, "of_which_Kumagai_Oba_correction_eV": 0}, {"method": "HSE06", "charge": -1, "stable_for_fermi_levels_eV": [2.46, 2.6], "net_spin_μB": 0, "structure": "One H lies between the sites, with 1 C at 1.09 Å, 1 O at 2.10 Å and 3 In at 2.29 to 2.44 Å. One C lies on a 4-fold site of O, with 1 H at 1.09 Å and 4 In at 2.15 to 2.32 Å. Those two atoms are 1.09 Å apart.", "energy_eV": {"HSE06": 306.813}, "of_which_Kumagai_Oba_correction_eV": 0.12, "nearest_atoms": ["H 0.32 -0.28 0.35", "C -0.32 0.28 -0.35", "O 1.88 0.36 1.59", "In 0.68 1.97 0.54", "In 0.35 -0.97 -2.00", "In -1.89 -0.98 0.53", "In -1.81 1.54 -1.60", "O -0.51 -1.99 2.02", "O 1.91 -2.00 -0.88", "O -0.90 -2.54 -0.76", "In 1.03 -0.98 3.09", "In 0.67 -3.19 0.55", "O -0.93 0.51 -3.26", "In 3.22 -0.98 0.55", "O -0.54 3.24 -0.89", "O -3.27 0.02 -0.90"]}], "search": {"charges_tried": [-3, -2, -1, 0, 1, 2, 3, 4, 5, 6, 7, 8], "r2SCAN_relaxations_in_the_small_cell": 770, "r2SCAN_relaxations_in_the_main_cell": 72, "HSE06_relaxations": 40}, "host_crystal": {"lattice": "relaxed in r²SCAN", "primitive_cell_Å": ["5.0785 5.0785 5.0785", "5.0785 -5.0785 -5.0785", "-5.0785 5.0785 -5.0785"], "atoms_Å": ["In 0.0000 0.0000 0.0000", "In 0.0000 5.0785 0.0000", "In 0.0000 0.0000 -5.0785", "In 5.0785 0.0000 0.0000", "In -2.1945 5.0785 -2.5393", "In 7.2731 0.0000 -2.5393", "In 2.1945 0.0000 -2.5393", "In 2.8840 5.0785 -2.5393", "In 2.5393 2.8840 0.0000", "In 2.5393 2.1945 -5.0785", "In 7.6178 2.1945 0.0000", "In -2.5393 2.8840 -5.0785", "In 0.0000 2.5393 -7.2731", "In 5.0785 2.5393 2.1945", "In 5.0785 2.5393 -2.8840", "In 0.0000 2.5393 -2.1945", "O 0.9685 1.4232 -3.7361", "O 4.1100 3.6553 -1.3424", "O -0.9685 3.6553 -3.7361", "O 6.0471 1.4232 -1.3424", "O 0.9685 8.7339 -1.3424", "O 4.1100 -3.6553 -3.7361", "O -0.9685 6.5017 -1.3424", "O 6.0471 -1.4232 -3.7361", "O 1.3424 6.0471 -3.6553", "O 3.7361 -0.9685 -1.4232", "O 1.3424 4.1100 -1.4232", "O 3.7361 0.9685 -3.6553", "O 3.7361 6.0471 3.6553", "O 1.3424 -0.9685 -8.7339", "O 3.7361 4.1100 1.4232", "O 1.3424 0.9685 -6.5017", "O 1.4232 6.4210 0.9685", "O 3.6553 -1.3424 -6.0471", "O 3.6553 6.4210 -0.9685", "O 1.4232 -1.3424 -4.1100", "O 3.6553 3.7361 -4.1100", "O 1.4232 1.3424 -0.9685", "O 1.4232 3.7361 -6.0471", "O 3.6553 1.3424 0.9685"], "static_permittivity_in_r2SCAN_xx_yy_zz": [10.5, 10.5, 10.5], "supercells": {"small": {"atoms": 80, "nearest_image_Å": 10.2}, "main": {"atoms": 160, "nearest_image_Å": 14.4, "matrix": [[-1, 1, 0], [-1, -1, -2], [-1, -2, -1]], "k_point": [-0.02, 0.52, -0.25]}, "large": {"atoms": 320, "nearest_image_Å": 17.6}}}, "notes_on_the_results": {"notes_with_values_in_HSE06_unless_they_name_another_method": ["C_O–H_i(+7) moves, in r²SCAN, by -0.25 eV in the large cell, so its energy isn't converged with the size.", "C_O–H_i(+7) has a charge correction of 6.7 eV, so its energy is less sure.", "C_O–H_i(+7) fits a point charge poorly, so its correction may be off by 0.4 eV, by a rough estimate.", "C_O–H_i(+5) has more of the host's atoms off their sites than at -1, so its further carriers may be held by the rearranged host as much as by the defect.", "C_O–H_i(+5) has a charge correction of 3.5 eV, so its energy is less sure.", "C_O–H_i(+5) fits a point charge poorly, so its correction may be off by 0.2 eV, by a rough estimate.", "C_O–H_i(+3) has more of the host's atoms off their sites than at -1, so its further carriers may be held by the rearranged host as much as by the defect.", "C_O(+6) moves, in r²SCAN, by -0.20 eV in the large cell, so its energy isn't converged with the size.", "C_O(+6) has a charge correction of 5.0 eV, so its energy is less sure.", "C_O(+6) fits a point charge poorly, so its correction may be off by 0.3 eV, by a rough estimate.", "C_O(+4) has a state in which atoms of the host have joined or left their sites, which isn't counted, whether the host or a guest holds the further holes. It would lie under the less positive charges for a Fermi level below 2.35 eV. The state that is given lies 0.23 eV above it.", "In HSE06 the host traps a hole by itself, 0.11 eV from the band's edge, so a further one that a defect holds no more than 0.05 eV deeper isn't counted."]}, "run_times": ["search of many r²SCAN relaxations, four at a time, in the small cell, 16 runs (80 to 81 atoms): 886 to 3,133 s each on 16 vCPUs (AMD EPYC).", "r²SCAN relaxation, in the main cell, 73 runs: 64 to 458 s each on 8 vCPUs (AMD EPYC).", "HSE06 band edges, in the primitive cell (40 atoms): 15 s on 32 vCPUs (AMD EPYC).", "r²SCAN band edges, in the primitive cell, 2 runs (40 atoms): 7 to 12 s each on 32 vCPUs (AMD EPYC).", "HSE06 relaxation, in the main cell, 41 runs: 6 to 29 s each on one H100.", "r²SCAN relaxation, in the large cell: 54 s on 32 vCPUs (AMD EPYC).", "r²SCAN relaxation, in the large cell, 6 runs: 7 to 12 s each on one H100.", "PBE0 relaxation, in the main cell, 7 runs: 6 to 13 s each on one H100.", "PBE0 band edges, in the primitive cell (40 atoms): 12 s on 32 vCPUs (AMD EPYC)."]}